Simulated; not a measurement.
{"formula": "EuRu4Sb12", "space_group": "Im-3", "property": "the elastic constants, and the bulk, shear and Young's moduli, in a hybrid", "method": {"name": "small strains in a hybrid, starting from the crystal as relaxed in HSEsol", "program": "dft", "run_in": "HSEsol", "by_quantity": ["elastic constant C₁₁, elastic constant C₁₂, elastic constant C₁₃, elastic constant C₃₃, elastic constant C₄₄, elastic constant C₆₆, isotropic Poisson's ratio, isotropic shear modulus, isotropic Young's modulus: HSEsol; perhaps far from converged in the k-mesh"], "in_general": "The crystal is strained slightly along each independent direction, in the hybrid that relaxed it and its own magnetic order. Each cell's atoms are relaxed on a coarse k-mesh, and r²SCAN's change of stress on a fine one corrects for that, except in a magnetic or correlated insulator, or where a strain nearly closes r²SCAN's gap. The moduli are Hill's means at 0 K. The DFT code relaxes the crystal and each strained cell's atoms, and gives the stresses. Our own scripts combine them and fit the constants.", "caveats": ["A hybrid's shear constants of a metal may be far from converged on this k-mesh, and any instability may be the mesh's. In one test in PBE0, C₁₁ − C₁₂ ran from −29 to +86 GPa over five meshes.", "Those differ slightly, which adds to the error of any difference between the runs, and can by itself fail a check."]}, "caution": "Some of these results are doubtful; see the notes after them.", "structure": {"cell": {"a": 9.211}, "sites": [["Eu", "2a", 0, 0, 0], ["Ru", "8c", 0.25, 0.25, 0.25], ["Sb", "24g", 0, 0.1587, 0.3435]], "relaxed_in": "HSEsol", "starting_structure": "a calculated one from the Materials Project"}, "values": {"bulk_modulus_in_GPa": 115, "shear_modulus_in_GPa": 53, "Young's_modulus_in_GPa": 138}, "notes_on_the_results": {"notes": ["The DFT code strained the relaxed crystal in HSEsol. Its largest moment is 6.96 μB. Its stresses are corrected for a coarse k-mesh by runs of r²SCAN. r²SCAN has next to no gap there, so that correction is rough. In our tests of HSE06 on six metals, a third fewer k-points along each axis of the coarse mesh moved the bulk modulus by up to 1% and the shear modulus by up to 17%. None of the six had moments, and a magnet's moduli may move more.", "Elastic constants in GPa (atoms relaxed under strains of about 2%): C₁₁ = 216, C₁₂ = 64.2, C₄₄ = 41.6.", "A polycrystal, by Hill's mean: bulk modulus 115 GPa, shear modulus 53.0 GPa, Young's modulus 138 GPa, Poisson's ratio 0.30.", "Held at HSEsol's lattice and not its own, and with its atoms relaxed, r²SCAN gives a bulk modulus of 124 GPa and a shear modulus of 55.5 GPa."], "on_the_method": {"caveats": ["The DFT code strained the relaxed crystal in HSEsol. Its largest moment is 6.96 μB. Its stresses are corrected for a coarse k-mesh by runs of r²SCAN.", "r²SCAN has next to no gap there, so that correction is rough. In our tests of HSE06 on six metals, a third fewer k-points along each axis of the coarse mesh moved the bulk modulus by up to 1% and the shear modulus by up to 17%."]}}, "run_times": {"this_calculation": ["r²SCAN relaxation in a fixed cell for the elastic constants, 3 runs (17 atoms, 8×8×8 k-mesh, spin-polarised, 5 steps): 1.9 to 9.0 min each on 16 vCPUs (AMD EPYC), summing to 19 min.", "HSEsol relaxation in a fixed cell for the elastic constants, 2 runs (17 atoms, 3×3×3 k-mesh, spin-polarised): 3.8 min (4 steps) and 10 min (5 steps) on 32 vCPUs (AMD EPYC).", "HSEsol relaxation in a fixed cell for the elastic constants (17 atoms, 3×3×3 k-mesh, spin-polarised, 5 steps): 19 min on 16 vCPUs (AMD EPYC).", "r²SCAN single point for the elastic constants, 3 runs (17 atoms, 3×3×3 k-mesh, spin-polarised): 12 to 22 s each on 4 vCPUs (Intel Xeon), summing to 55 s.", "r²SCAN single point for the elastic constants, 3 runs (17 atoms, 8×8×8 k-mesh, spin-polarised): 55 s to 3.3 min each on 16 vCPUs (AMD EPYC), summing to 6.9 min.", "Together these used 20 vCPU-hours."]}}